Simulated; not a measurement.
{"formula": "Sc3Pd7", "space_group": "C2/m", "property": "orbital make-up of the electronic states", "method": {"name": "r²SCAN, with Löwdin's projections of the states", "program": "our DFT code", "known_error": "In our tests on 61 crystals, our DFT code and VASP agreed within 0.05 eV on a centre and 1 point on a share nine times in ten, but another choice of orbitals often changes a share by 10 to 60% of itself, and typically moves a centre by 0.1 eV, or by 0.3 for an early metal's d and 0.7 for a metal's p."}, "notes": ["Our DFT code projects the states on free atoms' orbitals, made orthogonal by Löwdin's method, and our own script averages over energy, so counts and shares are approximate.", "A shell's centre is the mean energy of the middle 80% of its filled states, over all its element's atoms, and its marks are the means around their 10% and 90% points. Its count includes its share of the bonds, so a formally empty shell has one too.", "Energies are from the Fermi level, and states are counted down to −12 eV, or −17 for Sc 3d. A shell may have gaps between its marks, so its centre is a mean and needn't be a level. Weight in a distant band can pull a mark far out, and the centre too.", "Densities of states are of both spins, and are converged to about 5%, except beside narrow peaks and in dips. Those at the Fermi level are averaged over about 0.1 eV, so beside a steep edge they take in its tail.", "The rest of the states lies in shells that aren't named, such as most elements' outer s, or in no orbital, as between the atoms. Most metals' empty p shells aren't projected on, so their neighbours' counts and shares take in part of that weight.", "The d shell of Sc is wide enough to take in part of the neighbours' states, so its weight in the filled states and at the Fermi level can be too high."], "structure": {"cell": {"a": 14.621, "b": 4.038, "c": 5.607, "beta": 104}, "sites": [["Sc", "2a", 0, 0, 0], ["Sc", "4i", 0.1886, 0, 0.6299], ["Pd", "2c", 0, 0, 0.5], ["Pd", "4i", 0.2029, 0, 0.1257], ["Pd", "4i", 0.3955, 0, 0.6792], ["Pd", "4i", 0.4033, 0, 0.1846]], "relaxed_in": "r²SCAN", "starting_structure": "a calculated one from the Alexandria database"}, "values": {"filled_shells": {"Sc 3d": {"electrons_per_atom": 1.7, "centre_eV": -2.76, "lower_mark_eV": -4.7, "upper_mark_eV": -0.4}, "Pd 4d": {"electrons_per_atom": 9.3, "centre_eV": -3.13, "lower_mark_eV": -4.7, "upper_mark_eV": -1.5}}, "states_at_the_fermi_level_per_eV_per_atom": 0.35, "mean_states_per_eV_per_atom_in_ranges_from_the_fermi_level": {"−1.5 to 0 eV": 0.62, "−0.3 to 0 eV": 0.38, "0 to 0.3 eV": 0.27, "0 to 1.5 eV": 0.41}, "shares_at_the_fermi_level_percent": {"Sc 3d": 40, "Pd 4d": 23, "the rest": 38}, "states_at_the_fermi_level_per_eV_per_atom_of_its_element": {"Sc 3d": 0.46, "Pd 4d": 0.11}}, "ground_state": {"method": "r²SCAN", "program": "our DFT code", "energy_above_hull_meV_per_atom": 0, "magnetic_order": "none"}, "notes_on_the_results": {"notes": ["Within 1.5 eV of the Fermi level the density of states, per eV and atom and averaged over about 0.1 eV, is highest (1.23) at the lower end of that range. Within 1.5 eV of the Fermi level it is lowest (0.26) at +0.20 eV."]}, "run_times": {"this_property": ["Our DFT code, r²SCAN single point with density of states (10 atoms, 567 k-points, 3,468-point k-mesh for the density of states): 73 s on 16 vCPUs (AMD EPYC)."]}}